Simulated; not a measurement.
{"series": "Core levels after adsorption of SiH3(NSi2H6) on bare silicides and aluminides", "what_changes": "the compound", "about": "These values are gathered from the members' own records, and the series may have further members that aren't given here. A pair of members is compared in the methods that have both. The methods disagree on it if two put it in opposite orders, each by more than any stated margin, and it's otherwise too close to tell if one is within that margin. Signs are counted likewise. A percentage is null where the mean size is within the margin. Agreement between methods doesn't show that they're right.", "quantities": [{"quantity": "Si 2p3/2 binding energy from the Fermi level, in eV", "methods_and_checks": ["Plane-wave PAW DFT in VASP 6.6.1, as the difference of total energies with and without a core hole, corrected on a surface for the hole's periodic images. Each functional takes the same structure, which r²SCAN+rVV10 in our DFT code relaxed, mostly from a learned potential's proposal. Each element's binding energies are tied to one measured line, so the functionals' agreement on their size shows little, and it's their changes between members that test them. The runs have a frozen core, and on our test molecules r²SCAN's 2p shifts of Al, Si, P and S were on average 6 to 7% larger than all-electron PySCF's, by up to 0.6 eV, and some metals' were off by as large a share or more. A small shift whose initial- and final-state parts nearly cancel can be off by a larger one. A member with unlike atoms of an element gives the sort that its note names. Unless the quantity names an element, that atom can be of another element from one member to the next, as the one that binds comes first. Outside metals each face has its own zero, its vacuum level, so a change of binding energy between faces includes that of their potentials, and spectra wouldn't show it as it stands. Members can differ in their site and coverage, and their own records have the known errors."], "members": [{"member": "bare C54-TiSi₂(001)", "note": "2p3/2 of Si in SiH3(NSi2H6), bonded to 3 H and N, and to Si and Ti of the surface; its sort is unchecked against measurements", "r²SCAN": 100.6, "RPBE": 100.58, "PBEsol": 100.59}, {"member": "bare CoSi₂(111), ending in a Si–Co–Si trilayer", "note": "2p3/2 of Si in SiH3(NSi2H6), bonded to 3 H and N; its sort is unchecked against measurements", "r²SCAN": 101.16, "RPBE": 101.14, "PBEsol": 101.06}, {"member": "bare NiSi(010), in the setting Pnma, whose b is the shortest axis", "note": "2p3/2 of Si in SiH3(NSi2H6), bonded to 3 H and N, and to 2 Ni of the surface; its own record has a doubt; its sort is unchecked against measurements", "r²SCAN": 101.11, "RPBE": 101.07, "PBEsol": 101.08}], "agreement": {"margin": 0.1, "all methods": {"on_each_member's_sign": {"agree": 3, "disagree": 0}, "on_each_pair's_order": {"agree": 2, "disagree": 0, "too_close_to_tell": 1}}, "RPBE against r²SCAN": {"on_each_member's_sign": {"agree": 3, "disagree": 0}, "on_each_pair's_order": {"agree": 2, "disagree": 0, "too_close_to_tell": 1}, "mean_difference": -0.0267, "mean_absolute_difference_as_percent_of_the_mean_size": 0.0, "mean_absolute_difference_in_changes_between_members_as_percent_of_their_mean_size": 3.6}, "PBEsol against r²SCAN": {"on_each_member's_sign": {"agree": 3, "disagree": 0}, "on_each_pair's_order": {"agree": 2, "disagree": 0, "too_close_to_tell": 1}, "mean_difference": -0.0467, "mean_absolute_difference_as_percent_of_the_mean_size": 0.0, "mean_absolute_difference_in_changes_between_members_as_percent_of_their_mean_size": 16.1}}}, {"quantity": "shift from free SiH3(NSi2H6)'s Si bonded to 3 H and N, in eV", "methods_and_checks": ["Plane-wave PAW DFT in VASP 6.6.1, as the difference of total energies with and without a core hole, corrected on a surface for the hole's periodic images. Each functional takes the same structure, which r²SCAN+rVV10 in our DFT code relaxed, mostly from a learned potential's proposal. Each element's binding energies are tied to one measured line, so the functionals' agreement on their size shows little, and it's their changes between members that test them. The runs have a frozen core, and on our test molecules r²SCAN's 2p shifts of Al, Si, P and S were on average 6 to 7% larger than all-electron PySCF's, by up to 0.6 eV, and some metals' were off by as large a share or more. A small shift whose initial- and final-state parts nearly cancel can be off by a larger one. A member with unlike atoms of an element gives the sort that its note names. Unless the quantity names an element, that atom can be of another element from one member to the next, as the one that binds comes first. Outside metals each face has its own zero, its vacuum level, so a change of binding energy between faces includes that of their potentials, and spectra wouldn't show it as it stands. Members can differ in their site and coverage, and their own records have the known errors."], "members": [{"member": "bare C54-TiSi₂(001)", "note": "2p3/2 of Si in SiH3(NSi2H6), bonded to 3 H and N, and to Si and Ti of the surface; counted from free SiH3(NSi2H6)'s Si bonded to 3 H and N; its sort is unchecked against measurements", "r²SCAN": -2.8, "RPBE": -2.84, "PBEsol": -2.68}, {"member": "bare CoSi₂(111), ending in a Si–Co–Si trilayer", "note": "2p3/2 of Si in SiH3(NSi2H6), bonded to 3 H and N; counted from free SiH3(NSi2H6)'s Si bonded to 3 H and N; its sort is unchecked against measurements", "r²SCAN": -0.71, "RPBE": -0.89, "PBEsol": -0.85}, {"member": "bare NiSi(010), in the setting Pnma, whose b is the shortest axis", "note": "2p3/2 of Si in SiH3(NSi2H6), bonded to 3 H and N, and to 2 Ni of the surface; counted from free SiH3(NSi2H6)'s Si bonded to 3 H and N; its own record has a doubt; its sort is unchecked against measurements", "r²SCAN": -1.33, "RPBE": -1.47, "PBEsol": -1.3}], "agreement": {"margin": 0.1, "all methods": {"on_each_member's_sign": {"agree": 3, "disagree": 0}, "on_each_pair's_order": {"agree": 3, "disagree": 0}}, "RPBE against r²SCAN": {"on_each_member's_sign": {"agree": 3, "disagree": 0}, "on_each_pair's_order": {"agree": 3, "disagree": 0}, "mean_difference": -0.12, "mean_absolute_difference_as_percent_of_the_mean_size": 7.4, "mean_absolute_difference_in_changes_between_members_as_percent_of_their_mean_size": 6.7}, "PBEsol against r²SCAN": {"on_each_member's_sign": {"agree": 3, "disagree": 0}, "on_each_pair's_order": {"agree": 3, "disagree": 0}, "mean_difference": 0.00333, "mean_absolute_difference_as_percent_of_the_mean_size": 6.0, "mean_absolute_difference_in_changes_between_members_as_percent_of_their_mean_size": 12.4}}}, {"quantity": "N 1s binding energy from the Fermi level, in eV", "methods_and_checks": ["Plane-wave PAW DFT in VASP 6.6.1, as the difference of total energies with and without a core hole, corrected on a surface for the hole's periodic images. Each functional takes the same structure, which r²SCAN+rVV10 in our DFT code relaxed, mostly from a learned potential's proposal. Each element's binding energies are tied to one measured line, so the functionals' agreement on their size shows little, and it's their changes between members that test them. The runs have a frozen core, and on our test molecules r²SCAN's 2p shifts of Al, Si, P and S were on average 6 to 7% larger than all-electron PySCF's, by up to 0.6 eV, and some metals' were off by as large a share or more. A small shift whose initial- and final-state parts nearly cancel can be off by a larger one. A member with unlike atoms of an element gives the sort that its note names. Unless the quantity names an element, that atom can be of another element from one member to the next, as the one that binds comes first. Outside metals each face has its own zero, its vacuum level, so a change of binding energy between faces includes that of their potentials, and spectra wouldn't show it as it stands. Members can differ in their site and coverage, and their own records have the known errors."], "members": [{"member": "bare C54-TiSi₂(001)", "note": "1s of N in SiH3(NSi2H6), bonded to 3 Si; its sort is unchecked against measurements", "r²SCAN": 397.94, "RPBE": 397.9, "PBEsol": 398.03}, {"member": "bare CoSi₂(111), ending in a Si–Co–Si trilayer", "note": "1s of N in SiH3(NSi2H6), bonded to 3 Si, and to Si of the surface; its sort is unchecked against measurements", "r²SCAN": 398.65, "RPBE": 398.62, "PBEsol": 398.74}, {"member": "bare NiSi(010), in the setting Pnma, whose b is the shortest axis", "note": "1s of N in SiH3(NSi2H6), bonded to 3 Si, and to Si of the surface; its own record has a doubt; its sort is unchecked against measurements", "r²SCAN": 398.61, "RPBE": 398.57, "PBEsol": 398.73}], "agreement": {"margin": 0.1, "all methods": {"on_each_member's_sign": {"agree": 3, "disagree": 0}, "on_each_pair's_order": {"agree": 2, "disagree": 0, "too_close_to_tell": 1}}, "RPBE against r²SCAN": {"on_each_member's_sign": {"agree": 3, "disagree": 0}, "on_each_pair's_order": {"agree": 2, "disagree": 0, "too_close_to_tell": 1}, "mean_difference": -0.0367, "mean_absolute_difference_as_percent_of_the_mean_size": 0.0, "mean_absolute_difference_in_changes_between_members_as_percent_of_their_mean_size": 1.4}, "PBEsol against r²SCAN": {"on_each_member's_sign": {"agree": 3, "disagree": 0}, "on_each_pair's_order": {"agree": 2, "disagree": 0, "too_close_to_tell": 1}, "mean_difference": 0.1, "mean_absolute_difference_as_percent_of_the_mean_size": 0.0, "mean_absolute_difference_in_changes_between_members_as_percent_of_their_mean_size": 4.2}}}, {"quantity": "shift from free SiH3(NSi2H6)'s N bonded to 3 Si, in eV", "methods_and_checks": ["Plane-wave PAW DFT in VASP 6.6.1, as the difference of total energies with and without a core hole, corrected on a surface for the hole's periodic images. Each functional takes the same structure, which r²SCAN+rVV10 in our DFT code relaxed, mostly from a learned potential's proposal. Each element's binding energies are tied to one measured line, so the functionals' agreement on their size shows little, and it's their changes between members that test them. The runs have a frozen core, and on our test molecules r²SCAN's 2p shifts of Al, Si, P and S were on average 6 to 7% larger than all-electron PySCF's, by up to 0.6 eV, and some metals' were off by as large a share or more. A small shift whose initial- and final-state parts nearly cancel can be off by a larger one. A member with unlike atoms of an element gives the sort that its note names. Unless the quantity names an element, that atom can be of another element from one member to the next, as the one that binds comes first. Outside metals each face has its own zero, its vacuum level, so a change of binding energy between faces includes that of their potentials, and spectra wouldn't show it as it stands. Members can differ in their site and coverage, and their own records have the known errors."], "members": [{"member": "bare C54-TiSi₂(001)", "note": "1s of N in SiH3(NSi2H6), bonded to 3 Si; counted from free SiH3(NSi2H6)'s N bonded to 3 Si; its sort is unchecked against measurements", "r²SCAN": -2.17, "RPBE": -2.24, "PBEsol": -2.13}, {"member": "bare CoSi₂(111), ending in a Si–Co–Si trilayer", "note": "1s of N in SiH3(NSi2H6), bonded to 3 Si, and to Si of the surface; counted from free SiH3(NSi2H6)'s N bonded to 3 Si; its sort is unchecked against measurements", "r²SCAN": 0.08, "RPBE": -0.12, "PBEsol": -0.07}, {"member": "bare NiSi(010), in the setting Pnma, whose b is the shortest axis", "note": "1s of N in SiH3(NSi2H6), bonded to 3 Si, and to Si of the surface; counted from free SiH3(NSi2H6)'s N bonded to 3 Si; its own record has a doubt; its sort is unchecked against measurements", "r²SCAN": -0.54, "RPBE": -0.69, "PBEsol": -0.55}], "agreement": {"margin": 0.1, "all methods": {"on_each_member's_sign": {"agree": 2, "disagree": 0, "too_close_to_tell": 1}, "on_each_pair's_order": {"agree": 3, "disagree": 0}}, "RPBE against r²SCAN": {"on_each_member's_sign": {"agree": 2, "disagree": 0, "too_close_to_tell": 1}, "on_each_pair's_order": {"agree": 3, "disagree": 0}, "mean_difference": -0.14, "mean_absolute_difference_as_percent_of_the_mean_size": 15.1, "mean_absolute_difference_in_changes_between_members_as_percent_of_their_mean_size": 5.8}, "PBEsol against r²SCAN": {"on_each_member's_sign": {"agree": 2, "disagree": 0, "too_close_to_tell": 1}, "on_each_pair's_order": {"agree": 3, "disagree": 0}, "mean_difference": -0.04, "mean_absolute_difference_as_percent_of_the_mean_size": 7.2, "mean_absolute_difference_in_changes_between_members_as_percent_of_their_mean_size": 8.4}}}, {"quantity": "shift from the substrate's own line, of a surface atom that the species has changed, in eV", "methods_and_checks": ["Plane-wave PAW DFT in VASP 6.6.1, as the difference of total energies with and without a core hole, corrected on a surface for the hole's periodic images. Each functional takes the same structure, which r²SCAN+rVV10 in our DFT code relaxed, mostly from a learned potential's proposal. Each element's binding energies are tied to one measured line, so the functionals' agreement on their size shows little, and it's their changes between members that test them. The runs have a frozen core, and on our test molecules r²SCAN's 2p shifts of Al, Si, P and S were on average 6 to 7% larger than all-electron PySCF's, by up to 0.6 eV, and some metals' were off by as large a share or more. A small shift whose initial- and final-state parts nearly cancel can be off by a larger one. A member with unlike atoms of an element gives the sort that its note names. Unless the quantity names an element, that atom can be of another element from one member to the next, as the one that binds comes first. Outside metals each face has its own zero, its vacuum level, so a change of binding energy between faces includes that of their potentials, and spectra wouldn't show it as it stands. Members can differ in their site and coverage, and their own records have the known errors."], "members": [{"member": "bare C54-TiSi₂(001)", "note": "2p3/2 of surface Ti bonded to H and 8 Si, and to Si of the species; its sort is unchecked against measurements", "r²SCAN": 0.48, "RPBE": 0.44, "PBEsol": 0.43}, {"member": "bare CoSi₂(111), ending in a Si–Co–Si trilayer", "note": "2p3/2 of surface Si bonded to 3 Co, and to N of the species; its sort is unchecked against measurements", "r²SCAN": 0.03, "RPBE": 0.02, "PBEsol": 0.04}, {"member": "bare NiSi(010), in the setting Pnma, whose b is the shortest axis", "note": "2p3/2 of surface Ni bonded to H and 4 Si, and to Si of the species; its own record has a doubt; its sort is unchecked against measurements", "r²SCAN": 0.02, "RPBE": 0.01, "PBEsol": 0.01}], "agreement": {"margin": 0.1, "all methods": {"on_each_member's_sign": {"agree": 1, "disagree": 0, "too_close_to_tell": 2}, "on_each_pair's_order": {"agree": 2, "disagree": 0, "too_close_to_tell": 1}}, "RPBE against r²SCAN": {"on_each_member's_sign": {"agree": 1, "disagree": 0, "too_close_to_tell": 2}, "on_each_pair's_order": {"agree": 2, "disagree": 0, "too_close_to_tell": 1}, "mean_difference": -0.02, "mean_absolute_difference_as_percent_of_the_mean_size": 11.3, "mean_absolute_difference_in_changes_between_members_as_percent_of_their_mean_size": 6.5}, "PBEsol against r²SCAN": {"on_each_member's_sign": {"agree": 1, "disagree": 0, "too_close_to_tell": 2}, "on_each_pair's_order": {"agree": 2, "disagree": 0, "too_close_to_tell": 1}, "mean_difference": -0.0167, "mean_absolute_difference_as_percent_of_the_mean_size": 13.2, "mean_absolute_difference_in_changes_between_members_as_percent_of_their_mean_size": 13.0}}}]}